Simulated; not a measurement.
{"material": "amorphous Zr₀.₆Si₀.₄O₂ on monolayer WSe₂", "family": "amorphous insulators on monolayer channels", "design": {"channel": "WSe2", "host": "Zr", "guest": "Si", "share": 0.4, "nitrogen": 0}, "what": "one cell of amorphous Zr₀.₆Si₀.₄O₂", "formula": "Zr21O70Si14", "method": "Quenched from the melt with the learned potential PET-MAD, which also gave the vibrations, and relaxed with its cell in r²SCAN (our DFT code). The gap with vibrations is from one snapshot, so its difference from the gap at rest is noisy. A gap is at Γ. It passes over one filled level for every 20 anions, and up to as many empty ones that are spread over fewer than ten atoms. The optical permittivity is from r²SCAN in VASP.", "check_against_measurements": {"summary": "This method failed its check, against 20 barriers for holes by photoemission on MoS₂ and WS₂ of one or more layers. A change of insulator was 1.31 eV off (root mean square), where 0.5 was allowed and predicting no change gives 1.28. The values were 1.0 eV off, and the worst, one each of TiO₂ and ZnO, 2.5 eV. Three changes of channel on silica were 0.95 eV off, against 0.57. Six conduction edges by internal photoemission were from 0.4 eV too low to 1.4 eV too high. These figures are from before hydrogen was tethered to the anions in the melt. The channel's gap, which the barrier for electrons subtracts, is unchecked, as are the density, the permittivity and the bonds.", "properties": {}}, "caveats": ["By our own rule, a cell is partly crystallised if its cations' strongest Bragg peak is over half a perfect crystal's. Glassy ones have 0.15 to 0.4 of it, and some lie between.", "The hybrid's gaps of these glasses can miss those of real films by about 2 eV either way. Silica's is 9.9 eV against a measured 8.9 (Afanas'ev and Stesmans, 2000)."], "quench_ps": 13.8, "partly_crystallised": false, "density_g_cm3": 3.814, "optical_permittivity_zz": 3.302, "gap_ev": {"r2scan": 4.545, "hse06": 5.657, "dielectric_dependent_pbe0": 6.949, "dielectric_dependent_pbe0_with_vibrations": 6.859}, "cations": {"Si": {"anions_around": 4.0, "median_bond_angstrom": 1.621}, "Zr": {"anions_around": 6.048, "median_bond_angstrom": 2.121}}, "largest_force_left_ev_angstrom": 0.057, "structure_from_learned_potential": {"lattice_angstrom": [[11.521, 0.0, 0.0], [0.0, 11.521, 0.0], [0.0, 0.0, 11.521]], "sites_fractional": [["O", 0.741, 0.3808, 0.2642], ["Si", 0.3006, 0.807, 0.3269], ["Zr", 0.9776, 0.8428, 0.3329], ["O", 0.2321, 0.4903, 0.7243], ["Si", 0.38, 0.761, 0.8798], ["Si", 0.8208, 0.2428, 0.4987], ["O", 0.1313, 0.5554, 0.2237], ["O", 0.9685, 0.0454, 0.2073], ["O", 0.1344, 0.9184, 0.0991], ["O", 0.6221, 0.0052, 0.6357], ["O", 0.914, 0.1284, 0.9529], ["O", 0.7534, 0.9894, 0.837], ["O", 0.8232, 0.9158, 0.3549], ["Zr", 0.5551, 0.9754, 0.7952], ["O", 0.8779, 0.7934, 0.8883], ["Zr", 0.4609, 0.2313, 0.7286], ["Si", 0.2425, 0.8339, 0.0783], ["Zr", 0.9926, 0.0295, 0.5941], ["Si", 0.6298, 0.8929, 0.085], ["Si", 0.6171, 0.6539, 0.4224], ["O", 0.7701, 0.9245, 0.104], ["O", 0.0643, 0.6266, 0.7746], ["O", 0.9759, 0.6879, 0.4231], ["O", 0.9437, 0.7817, 0.1817], ["O", 0.2531, 0.4796, 0.4547], ["Si", 0.7239, 0.5187, 0.2408], ["Zr", 0.839, 0.7363, 0.0557], ["O", 0.754, 0.589, 0.9344], ["O", 0.323, 0.8406, 0.1942], ["Zr", 0.6773, 0.42, 0.7994], ["O", 0.3126, 0.2764, 0.6111], ["O", 0.1887, 0.476, 0.027], ["O", 0.9132, 0.9101, 0.6886], ["O", 0.836, 0.6289, 0.6495], ["O", 0.5224, 0.554, 0.4274], ["Zr", 0.9151, 0.5805, 0.8417], ["O", 0.8592, 0.43, 0.7663], ["Zr", 0.1905, 0.3869, 0.8739], ["Zr", 0.389, 0.4939, 0.3398], ["O", 0.0817, 0.3198, 0.7309], ["O", 0.71, 0.8002, 0.7398], ["O", 0.1641, 0.8134, 0.3661], ["O", 0.7034, 0.1692, 0.4844], ["Zr", 0.5854, 0.5819, 0.0075], ["Zr", 0.3395, 0.2045, 0.4471], ["O", 0.39, 0.0638, 0.7587], ["O", 0.4688, 0.8282, 0.7964], ["O", 0.445, 0.6601, 0.9527], ["O", 0.3585, 0.5317, 0.1715], ["Zr", 0.9409, 0.2851, 0.8545], ["O", 0.7356, 0.5884, 0.3694], ["O", 0.048, 0.504, 0.5416], ["O", 0.5773, 0.1516, 0.8437], ["O", 0.0308, 0.0007, 0.43], ["O", 0.4048, 0.8795, 0.3895], ["Zr", 0.9977, 0.496, 0.1191], ["O", 0.6299, 0.5789, 0.735], ["Si", 0.2345, 0.5703, 0.1233], ["Zr", 0.0696, 0.0764, 0.0396], ["O", 0.5951, 0.9968, 0.4042], ["O", 0.9951, 0.4256, 0.9386], ["O", 0.9408, 0.4564, 0.335], ["Zr", 0.8026, 0.0439, 0.2393], ["O", 0.3249, 0.2809, 0.8406], ["O", 0.5696, 0.431, 0.9317], ["O", 0.9029, 0.1784, 0.5929], ["O", 0.4828, 0.1507, 0.5415], ["O", 0.829, 0.5698, 0.1607], ["O", 0.8136, 0.3797, 0.5191], ["O", 0.2659, 0.0783, 0.3575], ["Si", 0.8771, 0.3444, 0.2791], ["Zr", 0.1526, 0.631, 0.4381], ["Zr", 0.1101, 0.1294, 0.3184], ["O", 0.1164, 0.2294, 0.9215], ["O", 0.2781, 0.7019, 0.8049], ["O", 0.5837, 0.9705, 0.9796], ["O", 0.5577, 0.9273, 0.2007], ["O", 0.1555, 0.0119, 0.9001], ["O", 0.9415, 0.3294, 0.1561], ["O", 0.7169, 0.1473, 0.1288], ["O", 0.403, 0.3216, 0.3458], ["O", 0.2135, 0.696, 0.0675], ["O", 0.316, 0.6692, 0.3576], ["Zr", 0.8889, 0.5394, 0.4946], ["Si", 0.6018, 0.0772, 0.5203], ["Si", 0.8207, 0.8758, 0.7887], ["Zr", 0.2245, 0.119, 0.7993], ["O", 0.6502, 0.755, 0.061], ["O", 0.6513, 0.7075, 0.5447], ["O", 0.8804, 0.2245, 0.3612], ["O", 0.138, 0.0776, 0.657], ["O", 0.5899, 0.7621, 0.3395], ["O", 0.1504, 0.1699, 0.1589], ["Si", 0.7025, 0.677, 0.6713], ["Si", 0.1937, 0.6303, 0.7223], ["O", 0.151, 0.2559, 0.4423], ["O", 0.9736, 0.6279, 0.0069], ["Si", 0.5344, 0.8908, 0.335], ["O", 0.5859, 0.3354, 0.6844], ["Zr", 0.1644, 0.3724, 0.5808], ["Zr", 0.7251, 0.1235, 0.9585], ["O", 0.7657, 0.2796, 0.8896], ["O", 0.6013, 0.5425, 0.1814], ["O", 0.1957, 0.6845, 0.5928], ["O", 0.326, 0.8583, 0.9677]]}, "structure_after_r2scan": {"lattice_angstrom": [[11.417, 0.194, 0.459], [0.194, 11.659, 0.074], [0.459, 0.074, 11.239]], "sites_fractional": [["O", 0.7516, 0.3684, 0.2823], ["Si", 0.3031, 0.8108, 0.3201], ["Zr", 0.9899, 0.8639, 0.293], ["O", 0.229, 0.4931, 0.7244], ["Si", 0.373, 0.7641, 0.8639], ["Si", 0.8393, 0.2428, 0.5007], ["O", 0.1435, 0.5526, 0.2325], ["O", 0.931, 0.0232, 0.1843], ["O", 0.1203, 0.9133, 0.1236], ["O", 0.6401, 0.0076, 0.6335], ["O", 0.9093, 0.1332, 0.9422], ["O", 0.7507, 0.9857, 0.8456], ["O", 0.8336, 0.9147, 0.3641], ["Zr", 0.5502, 0.9685, 0.7935], ["O", 0.8631, 0.778, 0.8893], ["Zr", 0.4674, 0.2317, 0.729], ["Si", 0.238, 0.8384, 0.0809], ["Zr", 0.9939, 0.0214, 0.5949], ["Si", 0.6076, 0.8738, 0.084], ["Si", 0.6133, 0.6609, 0.4365], ["O", 0.7492, 0.8995, 0.0947], ["O", 0.0575, 0.6374, 0.766], ["O", 0.9789, 0.683, 0.4145], ["O", 0.9229, 0.7625, 0.1849], ["O", 0.2684, 0.4849, 0.4446], ["Si", 0.7185, 0.5029, 0.2578], ["Zr", 0.818, 0.7199, 0.0643], ["O", 0.7384, 0.5798, 0.9401], ["O", 0.3294, 0.8541, 0.1843], ["Zr", 0.6746, 0.4301, 0.8073], ["O", 0.3285, 0.2831, 0.6083], ["O", 0.1925, 0.485, 0.0268], ["O", 0.9126, 0.8982, 0.6875], ["O", 0.8311, 0.6352, 0.654], ["O", 0.5088, 0.5744, 0.4511], ["Zr", 0.9098, 0.5819, 0.8407], ["O", 0.8624, 0.4337, 0.7647], ["Zr", 0.187, 0.3876, 0.8771], ["Zr", 0.4157, 0.5062, 0.3298], ["O", 0.0948, 0.3092, 0.7284], ["O", 0.6973, 0.8054, 0.751], ["O", 0.1628, 0.8145, 0.3607], ["O", 0.7321, 0.1601, 0.4667], ["Zr", 0.5524, 0.5754, 0.0293], ["Zr", 0.3695, 0.2184, 0.4391], ["O", 0.3906, 0.0671, 0.755], ["O", 0.4565, 0.8317, 0.768], ["O", 0.4451, 0.6709, 0.9405], ["O", 0.378, 0.5386, 0.1462], ["Zr", 0.9419, 0.2909, 0.8513], ["O", 0.7285, 0.5797, 0.3824], ["O", 0.0515, 0.5025, 0.5355], ["O", 0.5727, 0.1429, 0.8486], ["O", 0.0422, 0.0108, 0.4207], ["O", 0.3959, 0.8785, 0.3956], ["Zr", 0.0029, 0.5024, 0.1251], ["O", 0.6191, 0.5833, 0.737], ["Si", 0.2436, 0.5733, 0.1216], ["Zr", 0.0525, 0.0819, 0.0444], ["O", 0.6, 0.9977, 0.4022], ["O", 0.0017, 0.431, 0.9306], ["O", 0.9464, 0.4639, 0.3212], ["Zr", 0.7642, 0.0128, 0.2349], ["O", 0.3227, 0.2781, 0.8421], ["O", 0.5539, 0.4328, 0.9449], ["O", 0.9049, 0.1738, 0.6046], ["O", 0.5077, 0.163, 0.5393], ["O", 0.8142, 0.5562, 0.1611], ["O", 0.8222, 0.3778, 0.5219], ["O", 0.3003, 0.0951, 0.3516], ["Si", 0.894, 0.3434, 0.2809], ["Zr", 0.1533, 0.6318, 0.4254], ["Zr", 0.1357, 0.1392, 0.3363], ["O", 0.11, 0.2315, 0.9295], ["O", 0.2725, 0.6989, 0.8014], ["O", 0.5538, 0.9332, 0.9737], ["O", 0.553, 0.934, 0.2076], ["O", 0.151, 0.0153, 0.9073], ["O", 0.953, 0.3345, 0.1464], ["O", 0.7011, 0.1334, 0.1265], ["O", 0.4353, 0.3358, 0.335], ["O", 0.2136, 0.7018, 0.0792], ["O", 0.3246, 0.6733, 0.3341], ["Zr", 0.8932, 0.5466, 0.493], ["Si", 0.6235, 0.0801, 0.5166], ["Si", 0.8142, 0.8691, 0.7937], ["Zr", 0.2187, 0.1226, 0.7953], ["O", 0.6235, 0.735, 0.0878], ["O", 0.6491, 0.7227, 0.5524], ["O", 0.925, 0.2347, 0.3691], ["O", 0.1348, 0.0674, 0.6584], ["O", 0.5957, 0.768, 0.3457], ["O", 0.135, 0.1613, 0.1673], ["Si", 0.6944, 0.6842, 0.6793], ["Si", 0.1927, 0.6339, 0.7157], ["O", 0.1781, 0.2686, 0.4418], ["O", 0.9664, 0.6246, 0.0066], ["Si", 0.5305, 0.8928, 0.3455], ["O", 0.5934, 0.3379, 0.6971], ["Zr", 0.1805, 0.3839, 0.5774], ["Zr", 0.7202, 0.13, 0.9511], ["O", 0.7598, 0.2858, 0.8901], ["O", 0.588, 0.5216, 0.2146], ["O", 0.2037, 0.6817, 0.5809], ["O", 0.3095, 0.8607, 0.9544]]}, "run_times": ["r²SCAN and HSE06 on the channel in our DFT code, 2 runs (3 to 12 atoms): 24 to 45 s each on 16 vCPUs (AMD EPYC, Intel Xeon).", "melt, quench and vibrations of the glass with PET-MAD, 6 runs (105 atoms): 1,181 to 1,304 s each on 4 vCPUs (Intel Xeon).", "r²SCAN relaxation of the glass in our DFT code, 6 runs (105 atoms): 92 to 478 s each on 16 vCPUs (AMD EPYC, Intel Xeon).", "levels of the glass in our DFT code, once with HSE06 and twice with dielectric-dependent PBE0, 6 runs (105 atoms): 206 to 408 s each on 16 vCPUs (AMD EPYC, Intel Xeon).", "melt and quench of the film with PET-MAD, 16 runs (138 atoms): 1,453 to 2,209 s each on 4 vCPUs (AMD EPYC, Intel Xeon).", "relaxation of the sheet on the film with PET-MAD and D3, 16 runs (174 atoms): 451 to 683 s each on 4 vCPUs (AMD EPYC).", "r²SCAN+rVV10 relaxation of the stack in our DFT code, 16 runs (174 atoms): 61 to 238 s each on 16 vCPUs (AMD EPYC, Intel Xeon)."]}